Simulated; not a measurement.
{"title": "Diffusion of Ag through HfC, by Hf vacancies", "series": ["Ag in conducting carbides, on a metal's site", "Guests in HfC, on the Hf site"], "method": "Plane-wave PAW DFT in our DFT code, in a neutral periodic cell of the ideal crystal, of fixed size, at 0 K, with no zero-point energy or spin–orbit coupling. The learned potentials PET-MAD-S 1.6 and PET-OMat-S 1.0 proposed starting structures, and give none of the values. r²SCAN relaxed them with quicker settings: a 2×2×2 k-mesh, a smearing of 0.2 eV, coarser grids, larger cores for a host's late metals, and plane waves that fade out around 390 eV. r²SCAN's energies are single points at those structures, on a 5×5×5 mesh (interpolated from a coarser one) with that cutoff at 450 eV and a search for lower electronic and magnetic states, and are extrapolated from a smearing of 0.1 eV to none. PBEsol, RPBE and optB86b-vdW gave single points on the coarse mesh, with spin only where r²SCAN has moments and with those structures stretched to each one's own lattice, and take r²SCAN's correction for the mesh. HSE06 did likewise at r²SCAN's lattice, for r²SCAN's lowest form and highest saddle alone, though a hybrid on so coarse a mesh is unreliable in a conductor.", "search": "As the barrier was high, each potential led a search of its own. In the one that is kept, the potential found 49 forms and tried 156 paths between them. Over both, r²SCAN made 96 relaxations, screened the saddles that could matter by single points, and made 62 climbing-image elastic bands, from bent starts. No saddle's vibrations were calculated. The search allows one vacancy, within 6.0 Å of the guest, and at most one host atom on a wrong site, so it leaves out clusters of vacancies. This is diffusion through the perfect lattice, while in a real film grain boundaries are often much faster.", "definitions": "The migration barrier is the highest saddle of the lowest path found on which the guest can travel without end, over the defect's lowest form. The pair has to travel as a whole, so the vacancy must also get round the guest, or leave it and come back. A binding energy is positive where the two attract. The activation energies are the highest saddle over the lone guest on its site, with and without the cost of making the vacancy, and hold at low temperature while few guests are paired. But where a vacancy costs less than the binding energy, most guests on these sites are paired in equilibrium, so the one with equilibrium vacancies counts from the pair, and equals the migration barrier. Clusters aren't allowed for. A guest that prefers another sort of site has to pay that difference too. A removed host atom goes to a reservoir at either of two limits. Each is where the host meets that pure element (hexagonal close-packed Hf; diamond) or, if that comes first, where the other element's vacancies cost nothing. Each method has its own limits, which are named as in r²SCAN. These are outer bounds, which ignore antisites, the host's other compounds and any that the guest would form. A relaxation volume is by how much the defect would swell a free crystal, and directions are on the conventional cell's three axes.", "known_errors": "Against measurements, the main method's activation energies with equilibrium vacancies, taken at a pure element's chemical potential or midway between the two and not at these records' narrower limits, were 51% off on average (2.25 eV, and at worst 101% too high, for Mo in MoSi₂) for 10 cases in TiC, ZrC, NbC, NiAl, MoSi₂, TiSi₂, CoSi₂ and TiN, and 9 were too high. That misses our mark for the values. The other functionals erred alike. The cell's size and the search's limits explain a part. The rest, which wasn't tested, is probably that real samples are off stoichiometry, and diffuse by clusters of defects or along boundaries. So diffusion in a real film may be many decades faster. The barrier wasn't checked apart from the other terms. In tests, a final mesh 1.6 times as dense moved 9 barriers by 0.01 eV on average (0.4% of their size, and 0.03 eV at most), and 21 vacancies' formation energies by 0.03 eV on average (1.4% of their size, and 0.13 eV at most). Cells of twice the size moved 14 barriers by 0.09 eV on average (3.0% of their size, and 0.39 eV at most), and 12 vacancies' formation energies by 0.07 eV on average (2.3% of their size, and 0.29 eV at most). VASP in our DFT code's place moved 7 barriers by 0.01 eV on average (0.3% of their size, and 0.02 eV at most), and 4 vacancies' formation energies by 0.01 eV on average (0.3% of their size, and 0.02 eV at most). The search can miss a lower path or form. Of 53 routes that a test searched again, twice as hard and with other potentials, 4 ended with a saddle or a resting form over 0.1 eV lower, and 2 with one that much higher, by up to 23% of the barrier. Binding energies are less sure in proportion. The denser mesh moved 7 of them by 0.03 eV on average (9% of their size, and 0.06 eV at most), and the larger cells moved 10 by 0.04 eV (10%, and 0.14 eV at most).", "doubts": ["Some of these results are doubtful; see the notes after them."], "host": {"name": "HfC", "structure": "rock salt", "space_group": "Fm-3m (225)", "r²SCAN lattice constants, Å": [4.641, 4.641, 4.641], "r²SCAN bulk modulus, GPa": 245, "supercell": "128 sites, at least 13.13 Å from their images", "formation energy, eV per atom": {"r²SCAN": -1.14, "PBEsol": -1.0, "RPBE": -0.97, "optB86b-vdW": -1.05}, "r²SCAN mean Bader charges, e": {"Hf": 2.07, "C": -2.07}, "r²SCAN chemical potentials, in eV from the pure elements'": {"Hf-rich (where C vacancies cost nothing)": {"Hf": -0.84, "C": -1.44}, "C-rich": {"Hf": -2.28, "C": 0.0}}}, "values": {"migration barrier, eV": {"r²SCAN": 6.21, "PBEsol": 6.92, "RPBE": 6.19, "optB86b-vdW": 6.39, "HSE06": 7.28}, "vacancy's formation energy, eV": {"against pure Hf": {"r²SCAN": 9.13, "PBEsol": 9.01, "RPBE": 8.19, "optB86b-vdW": 9.04}, "Hf-rich (where C vacancies cost nothing)": {"r²SCAN": 8.29, "RPBE": 7.36, "optB86b-vdW": 8.36}, "C-rich": {"r²SCAN": 6.85, "RPBE": 6.24, "optB86b-vdW": 6.94}}, "activation energy with equilibrium vacancies, eV": {"Hf-rich (where C vacancies cost nothing)": {"r²SCAN": 11.6, "PBEsol": 11.58, "RPBE": 10.51, "optB86b-vdW": 11.71}, "C-rich": {"r²SCAN": 10.16, "PBEsol": 10.36, "RPBE": 9.39, "optB86b-vdW": 10.29}}, "the lone vacancy": "It rebuilds itself, which gains 0.72 eV in r²SCAN with the quicker settings. Empty or shared sites: Hf, C. An atom of C lies off the sites, 1.35 Å from an atom of C.", "binding energy of the lowest pair, eV": {"r²SCAN": 2.9, "RPBE": 3.03, "optB86b-vdW": 3.04}, "activation energy at a fixed concentration of vacancies, eV": {"r²SCAN": 3.31, "RPBE": 3.16, "optB86b-vdW": 3.35}, "the path's highest hop that moves the guest": {"in which": "the guest moves 3.71 Å", "its top over the lowest pair, eV": {"r²SCAN": 2.97, "PBEsol": 3.78, "RPBE": 3.07, "optB86b-vdW": 3.15}}, "directions": "That barrier is for travel in all three dimensions."}, "rates": {"about": "Each is log₁₀ of a rate in s⁻¹, as ν exp(−E/kT) with that functional's energy. ν is 3 THz, the frequency in a sine-shaped well of the limiting hop's r²SCAN height, length and mass. That leaves out the entropy and the number of equivalent hops, which can add two or more decades, and an error of 0.1 eV is 0.75 decades at 400 °C.", "one pair's passages over the highest saddle": {"100 °C": {"r²SCAN": -71.4, "PBEsol": -81.0, "RPBE": -71.1, "optB86b-vdW": -73.8}, "400 °C": {"r²SCAN": -34.0, "PBEsol": -39.4, "RPBE": -33.8, "optB86b-vdW": -35.4}, "800 °C": {"r²SCAN": -16.7, "PBEsol": -20.0, "RPBE": -16.6, "optB86b-vdW": -17.5}}}, "the lowest form, in r²SCAN": {"form": "The guest is on a site of Hf, 0.08 Å from its centre. Empty or shared sites: C (2.4 Å from the guest), C (2.4 Å from the guest), Hf (3.4 Å from the guest). An atom of C (4.0 Å from the guest) lies off the sites, 1.48 Å from an atom of C. An atom of C (4.0 Å from the guest) lies off the sites, 1.48 Å from an atom of C.", "guest's nearest atoms' distances, Å": {"C": [2.34, 2.34, 2.37, 2.37]}, "guest's Bader charge, e": 0.08, "guest's Bader volume, Å³": 19.6, "guest's moment, μB": 0.0, "relaxation volume, Å³": -3.6, "atoms around the guest (x y z from it, Å)": "C 0.11 -0.11 2.33; C 0.11 -0.11 -2.33; C 0.06 2.37 0.00; C -2.37 -0.06 0.00; Hf -2.25 2.25 0.00; Hf -2.25 -0.06 2.28; Hf 0.06 2.25 -2.28; Hf -2.26 -0.07 -2.29; Hf 0.07 2.26 2.29; Hf -2.37 -2.36 0.00; Hf 2.36 2.37 0.00; Hf 2.36 -0.06 2.37; Hf 0.06 -2.36 -2.37; Hf 2.38 -0.04 -2.37; Hf 0.04 -2.38 2.37"}, "the highest saddle, in r²SCAN": {"on a hop in which": "an atom of Hf moves 3.31 Å", "guest's nearest atoms' distances, Å": {"C": [2.06, 2.09, 2.17, 2.41, 2.49]}, "guest's Bader charge, e": 0.12, "guest's Bader volume, Å³": 15.6, "guest's moment, μB": 0.0, "relaxation volume, Å³": 9.5, "atoms around the guest (x y z from it, Å)": "C 1.21 -0.08 -1.66; C 0.35 0.03 2.06; C -2.11 0.03 -0.49; C 2.27 0.14 -0.80; C 0.34 -2.41 -0.49; Hf -1.99 0.01 1.87; C 0.55 0.05 -2.82; Hf 0.35 -2.34 1.85; Hf 0.35 2.32 1.97; Hf -1.96 -2.33 -0.49; Hf 1.41 2.28 -1.61; Hf -2.08 2.32 -0.49; Hf 2.60 0.06 1.88; Hf -1.99 0.05 -2.75"}, "path": {"about": "Energies here are r²SCAN's with the quicker settings, over form A, which is the lowest with the final ones. These hops can be repeated without end, and each round advances the guest by 1.64 Å along [1 0 1] on average.", "forms": {"A": {"energy, eV": 0.0, "form": "The guest is on a site of Hf, 0.08 Å from its centre. Empty or shared sites: C (2.4 Å from the guest), C (2.4 Å from the guest), Hf (3.4 Å from the guest). An atom of C (4.0 Å from the guest) lies off the sites, 1.48 Å from an atom of C. An atom of C (4.0 Å from the guest) lies off the sites, 1.48 Å from an atom of C."}, "B": {"energy, eV": 0.39, "form": "The guest is on a site of Hf, 0.09 Å from its centre. Empty or shared sites: C (2.4 Å from the guest), C (2.4 Å from the guest), Hf (3.4 Å from the guest). An atom of C (3.3 Å from the guest) lies off the sites, 1.38 Å from an atom of C. An atom of C (3.8 Å from the guest) lies off the sites, 1.45 Å from an atom of C."}, "C": {"energy, eV": 0.96, "form": "The guest is on a site of Hf, 0.06 Å from its centre. Empty or shared sites: C (2.3 Å from the guest), Hf (3.2 Å from the guest). An atom of C (3.4 Å from the guest) lies off the sites, 1.46 Å from an atom of C."}, "D": {"energy, eV": 0.71, "form": "The guest is on a site of Hf, 0.11 Å from its centre. Empty or shared sites: C (2.3 Å from the guest), Hf (3.4 Å from the guest). An atom of C (3.0 Å from the guest) lies off the sites, 1.32 Å from an atom of C."}, "E": {"energy, eV": 2.62, "form": "The guest is on a site of Hf, 0.59 Å from its centre. Empty or shared sites: C (2.4 Å from the guest), Hf (3.6 Å from the guest). An atom of C (2.0 Å from the guest) lies off the sites, 1.32 Å from an atom of C."}}, "hops": [{"from": "A", "to": "B", "in which": "an atom of C moves 1.31 Å", "top, eV": 0.64}, {"from": "B", "to": "C", "in which": "an atom of C moves 1.58 Å", "top, eV": 1.42}, {"from": "C", "to": "D", "in which": "an atom of C moves 0.73 Å", "top, eV": 1.17}, {"from": "D", "to": "E", "in which": "an atom of C moves 1.85 Å", "top, eV": 3.29}, {"from": "E", "to": "E", "in which": "an atom of Hf moves 3.31 Å", "top, eV": 6.29}, {"from": "E", "to": "D", "in which": "the guest moves 3.71 Å", "top, eV": 3.05}, {"from": "D", "to": "C", "in which": "an atom of C moves 0.73 Å", "top, eV": 1.17}, {"from": "C", "to": "B", "in which": "an atom of C moves 1.58 Å", "top, eV": 1.42}, {"from": "B", "to": "A", "in which": "an atom of C moves 1.31 Å", "top, eV": 0.64}]}, "notes_on_the_results": {"doubts": ["A host atom's hop limits the path, and atoms can take wrong sites well under its top. Cycles with two host atoms on wrong sites weren't tried, so the barrier is an upper bound.", "The search stopped with hops still untried that might give a lower path."]}, "run_times": ["r²SCAN relaxation of the perfect supercell, in our DFT code (128 atoms): 133 s on 16 vCPUs (AMD EPYC).", "r²SCAN single points at the full cutoff, on the fine mesh with a search for lower electronic states, and on the coarse mesh, in our DFT code, 3 runs (127 to 128 atoms): 469 to 2,224 s each on 32 vCPUs (AMD EPYC, Intel Xeon).", "single points in PBEsol, RPBE, optB86b-vdW, in our DFT code, 3 runs (127 to 128 atoms): 216 to 268 s each on 8 vCPUs (AMD EPYC, Intel Xeon).", "relaxations of a reference crystal or molecule in each functional, in our DFT code, 8 runs (1 to 8 atoms): 5 to 24 s each on 8 vCPUs (AMD EPYC, Intel Xeon).", "a search for forms and paths with the learned potential PET-OMat-S 1.0, which only proposes structures (127 atoms): 1,787 s on 8 vCPUs (AMD EPYC).", "a stretch of the search for the lowest path, which is many r²SCAN relaxations and elastic bands, in our DFT code, 7 runs (127 atoms): 98 to 7,910 s each on 16 vCPUs (Intel Xeon).", "a search for forms and paths with the learned potential PET-MAD-S 1.6, which only proposes structures (127 atoms): 7,856 s on 8 vCPUs (Intel Xeon).", "a stretch of the search for the lowest path, which is many r²SCAN relaxations and elastic bands, in our DFT code (127 atoms): 1,772 s on one H100.", "r²SCAN single points at the full cutoff, on the fine mesh with a search for lower electronic states, and on the coarse mesh, in our DFT code, 3 runs (127 atoms): 43 to 52 s each on one H100.", "single points in PBEsol, RPBE, optB86b-vdW, in our DFT code (127 atoms): 31 s on one H100.", "single points in HSE06, in our DFT code (127 atoms): 77 s on one H100.", "a search for single sites' forms with the learned potential PET-OMat-S 1.0, which only proposes structures, 2 runs (127 to 128 atoms): 58 to 692 s each on 4 vCPUs (AMD EPYC, Intel Xeon).", "r²SCAN relaxations of one site, in our DFT code, 2 runs (127 to 128 atoms): 239 to 1,408 s each on 8 vCPUs (AMD EPYC)."]}